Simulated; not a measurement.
{"formula": "C11H11CaNO7", "space_group": "P-1", "property": "Bader charges", "method": {"name": "r²SCAN+rVV10, with Bader's analysis of the density", "program": "our DFT code", "known_error": "In our tests on over 100 crystals, our DFT code's and VASP's mean charges of an element differed by 0.01 e in the median, and by about 0.3 e at most, in perchlorates, where our DFT code's match a calculation with all the electrons."}, "notes": ["Sites are numbered by element in the order of the structure's list, and are given only where an element's atoms differ by 0.05 e or more.", "A Bader charge is not an oxidation state: in a salt it's usually smaller, and in an alloy it also counts how the atoms share the space.", "Our own script averages the atoms' charges, and gives any maximum of the density on a bond between two like atoms of a non-metal or metalloid to those atoms.", "The remaining notes are on the crystal's structure and ground state.", "The gap in r²SCAN+rVV10 is typically 20 to 30% too narrow, by our tests."], "caution": "The crystal's structure or ground state is in some doubt; see the notes after the results.", "structure": {"cell": {"a": 8.203, "b": 8.704, "c": 9.657, "alpha": 65.47, "beta": 78.49, "gamma": 74.1}, "sites": [["Ca", "2i", 0.1707, 0.1378, 0.4666], ["C", "2i", 0.0413, 0.7126, 0.8484], ["C", "2i", 0.1754, 0.7391, 0.4435], ["C", "2i", 0.2628, 0.6198, 0.0159], ["C", "2i", 0.2526, 0.4487, 0.8692], ["C", "2i", 0.3316, 0.0206, 0.9735], ["C", "2i", 0.344, 0.618, 0.469], ["C", "2i", 0.366, 0.0299, 0.1045], ["C", "2i", 0.371, 0.4558, 0.4581], ["C", "2i", 0.4394, 0.9629, 0.7322], ["C", "2i", 0.4737, 0.6599, 0.5112], ["C", "2i", 0.4684, 0.9875, 0.8683], ["O", "2i", 0.0388, 0.2984, 0.2427], ["O", "2i", 0.0575, 0.6909, 0.4137], ["O", "2i", 0.1466, 0.8822, 0.4573], ["O", "2i", 0.1676, 0.0463, 0.9507], ["O", "2i", 0.2467, 0.4112, 0.4182], ["O", "2i", 0.2855, 0.0049, 0.6992], ["O", "2i", 0.4366, 0.0994, 0.3411], ["N", "2i", 0.1788, 0.5988, 0.908], ["H", "2i", -0.0004, 0.1812, 0.1106], ["H", "2i", 0.1453, 0.5113, 0.4095], ["H", "2i", 0.172, 0.0432, 0.8484], ["H", "2i", 0.1878, 0.7286, 0.045], ["H", "2i", 0.1686, 0.4372, 0.8016], ["H", "2i", 0.2749, 0.5022, 0.1196], ["H", "2i", 0.2619, 0.0553, 0.1859], ["H", "2i", 0.2696, 0.3342, 0.9745], ["H", "2i", 0.3897, 0.644, -0.0346], ["H", "2i", 0.3772, 0.46, 0.804], ["H", "2i", 0.4527, 0.7821, 0.5238]], "relaxed_in": "r²SCAN+rVV10", "starting_structure": "a measured one from the Crystallography Open Database"}, "values": {"mean_charges_e": {"Ca": 1.68, "C": 0.6, "O": -1.27, "N": -1.31, "H": 0.18}, "charges_of_unlike_sites_e": {"C1": 1.51, "C2": 1.68, "C3": 0.33, "C4": 0.32, "C5": 0.57, "C6": -0.02, "C7": -0.02, "C8": 0.54, "C9": 1.71, "C10": -0.01, "C11": -0.03, "O1": -1.29, "O2": -1.26, "O3": -1.32, "O4": -1.21, "O5": -1.24, "O6": -1.29, "O7": -1.3, "H1": 0.11, "H2": 0.65, "H3": 0.64, "H4": 0.08, "H5": 0.08, "H6": 0.07, "H7": 0.08, "H8": 0.06, "H9": 0.03, "H10": 0.05, "H11": 0.13}, "mean_basin_volumes_Å3": {"Ca": 11.8, "C": 8.7, "O": 16.4, "N": 11.6, "H": 5.3}}, "ground_state": {"method": "r²SCAN+rVV10", "program": "our DFT code", "energy_above_hull_meV_per_atom": 165, "magnetic_order": "none"}, "notes_on_the_results": {"notes": ["The basins leave out 3% of the cell, where the density is under 0.001 electrons per bohr³.", "The remaining notes are on the crystal's structure and ground state.", "Its volume ends 8% smaller than in the measured structure from which it began."]}, "run_times": {"this_property": ["Our DFT code, r²SCAN+rVV10 single point with Bader charges (62 atoms, 80 k-points): 48 s on 16 vCPUs (AMD EPYC)."]}}